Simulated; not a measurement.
{"formula": "Ag2Pd(SO4)2", "space_group": "P-1", "property": "electric field gradients and quadrupole couplings", "method": {"name": "r²SCAN", "program": "dft", "known_error": "In our tests on 74 crystals, 83 quadrupole couplings of various elements lay typically 10% from the measured ones, and within 25% four times in five, though small ones can be far off."}, "notes": ["The gradients are for atoms at rest. Vzz is the tensor's principal value of largest size. A coupling is the size of eQVzz/h, for the isotope's tabulated quadrupole moment Q (Stone, IAEA, INDC(NDS)-0833, 2021). A site's number counts its element's sites in the structure's order.", "The remaining notes are on the crystal's structure and ground state.", "r²SCAN puts Cu's and Ag's filled d levels too high, so such a compound's gap is typically 0.8 to 1.5 eV too narrow, and can close."], "structure": {"cell": {"a": 4.804, "b": 6.23, "c": 6.906, "alpha": 75.17, "beta": 83.06, "gamma": 67.78}, "sites": [["Ag", "2i", 0.3355, 0.2907, 0.2975], ["Pd", "1a", 0, 0, 0], ["S", "2i", 0.3825, 0.3004, 0.7842], ["O", "2i", 0.2175, 0.549, 0.6911], ["O", "2i", 0.2296, 0.2196, 0.9794], ["O", "2i", 0.32, 0.7069, 0.1554], ["O", "2i", 0.4257, 0.1389, 0.653]], "relaxed_in": "r²SCAN", "starting_structure": "a guess, made by putting other elements into another crystal's structure, and relaxing or resizing it with learned potentials"}, "values": {"sites": {"Ag": {"Vzz_1e21_V_per_m2": 4.01, "asymmetry": 0.71}, "Pd": {"Vzz_1e21_V_per_m2": null}, "S": {"Vzz_1e21_V_per_m2": -2.8, "asymmetry": 0.72, "isotope": "33S", "quadrupole_coupling_size_MHz": 4.7, "highest_NQR_line_MHz": 2.55}, "O1": {"Vzz_1e21_V_per_m2": 12.8, "asymmetry": 0.3, "Vzz_axis": "towards a neighbouring S", "isotope": "17O", "quadrupole_coupling_size_MHz": 7.92, "highest_NQR_line_MHz": 2.34}, "O2": {"Vzz_1e21_V_per_m2": 14.2, "asymmetry": 0.74, "Vzz_axis": "towards a neighbouring S", "isotope": "17O", "quadrupole_coupling_size_MHz": 8.78, "highest_NQR_line_MHz": 2.42}, "O3": {"Vzz_1e21_V_per_m2": 13.8, "asymmetry": 0.68, "Vzz_axis": "towards a neighbouring S", "isotope": "17O", "quadrupole_coupling_size_MHz": 8.55, "highest_NQR_line_MHz": 2.38}, "O4": {"Vzz_1e21_V_per_m2": 13.3, "asymmetry": 0.17, "Vzz_axis": "towards a neighbouring S", "isotope": "17O", "quadrupole_coupling_size_MHz": 8.25, "highest_NQR_line_MHz": 2.46}}}, "ground_state": {"method": "r²SCAN", "program": "dft", "energy_above_hull_meV_per_atom": 0, "magnetic_order": "none"}, "notes_on_the_results": {"notes": ["In 10²¹ V/m², Vzz comes out as −24.1 (asymmetry 0.14) at Pd. That isn't given as a value, since it's what is left of large parts that cancel, on which our codes have disagreed.", "By Löwdin's projections, O2's p orbital along the axis of Vzz holds 1.43 electrons, and the two across it 1.78 each on average; O3's p orbital along the axis of Vzz holds 1.43 electrons, and the two across it 1.77 each on average; O4's p orbital along the axis of Vzz holds 1.45 electrons, and the two across it 1.78 each on average. These counts move charge from anions to cations, so they compare only between sites with like neighbours, and to about 0.03 electron. In our tests such counts followed large changes of a gradient, but not always those of about 10%."]}, "run_times": {"this_property": ["r²SCAN single point with electric field gradients (13 atoms, 240 k-points): 10 s on 16 vCPUs (AMD EPYC).", "r²SCAN single point (13 atoms, 240 k-points): 14 s on 16 vCPUs (AMD EPYC).", "Together these used 6.4 vCPU-minutes."]}}